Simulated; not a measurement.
{"material": "amorphous Hf₃₁Al₂₈Ta₂₁Si₂₀ oxide", "family": "amorphous high-κ oxides", "design": {"base": "Hf", "second": "Si", "second_percent": 20, "third": "Al", "third_percent": 28, "fourth": "Ta", "fourth_percent": 21, "nitrogen": 0}, "nominal_atomic_percent": {"Al": 9.44, "Hf": 10.46, "O": 66.27, "Si": 6.75, "Ta": 7.08}, "method": "One cell of this glass, which learned potentials quenched from the melt and DFT then relaxed. One cell's values scatter about the glass's. Springs kept the hot anions from pairing. So fast a quench leaves more disorder than a real glass has, and the composition may really crystallise or unmix. VASP then calculated the cells in r²SCAN+rVV10 at one k-point, without spin. A cell counts as relaxed if no force is over 0.15 eV/Å. A learned potential proposes how the ions follow a strain or a field, and directions in which it slides are pinned. That can leave one cell's modulus a fifth too high. The moduli are Voigt's averages, an upper bound. Neighbours are counted within 1.32 times the cation's usual distance to its three nearest anions, and their means are over the cations. The mean bond length averages each kind of bond's median. The formation energy is from the elements' crystals and molecules, whose runs had their own cutoff and k-meshes, with no correction. The electrons' responses are plain r²SCAN's. The spectrum is of independent electrons on a finer mesh, with the empty bands raised by HSE06's shift. Tauc's line is fitted where α is 30,000 to 200,000 per cm, and no gap is given where it ends well below the cells' lowest transitions. The index is at 633 nm, from ε∞ in a finite field, with that spectrum's dispersion.", "check_against_measurements": {"summary": "Against measurements on dense films and bulk glasses of oxides and oxynitrides, this method's mean error, and its root-mean-square error in a change, were: density 1% low and 5% (45 cases); Young's modulus 18% low and 21% (29 cases); index 1% high and 3% (34 cases); dielectric constant κ 3% low and 37% (76 cases); Tauc gap 13% low and 23% (31 cases, and 1 with no value). Over amorphous materials of all sorts, they were 1% high and 2% for 50 bond lengths, and 1% high and 13% for 53 coordination numbers. No formation energy or thermal conductivity was compared.", "properties": {"density": {"bar": "met", "least_change_taken_as_resolved": "12%"}, "Young's modulus": {"bar": "missed, with an error in a change of 21% (23% among films), against a bar of 11% and 64% for predicting no change", "least_change_taken_as_resolved": "26%"}, "refractive index": {"bar": "missed, with an error in a change of 4.1% among films, against a bar of 3.5% and 19% for predicting no change", "least_change_taken_as_resolved": "7%"}, "dielectric constant κ": {"bar": "missed, with an error in a change of 37% (45% among films), against a bar of 15% and 90% for predicting no change", "least_change_taken_as_resolved": "57%"}, "Tauc gap": {"bar": "missed, with an error in a change of 23%, against a bar of 9% and 39% for predicting no change", "least_change_taken_as_resolved": "26%"}, "mean bond length": {"bar": "missed, with an error in a change of 2.7% among films, against a bar of 2% and 22% for predicting no change", "least_change_taken_as_resolved": "4%"}, "mean coordination number": {"bar": "missed, with an error in a change of 13% (15% among films), against a bar of 10% and 69% for predicting no change", "least_change_taken_as_resolved": "17%"}}}, "atoms_in_the_cell": {"Al": 9, "Hf": 10, "O": 65, "Si": 7, "Ta": 7}, "density_g_per_cm3": 5.836, "youngs_modulus_gpa": 103.781, "mean_coordination": 5.121, "mean_bond_length_angstrom": 1.908, "formation_energy_ev_per_atom": -3.247, "static_dielectric_constant": 9.878, "refractive_index": 1.832, "tauc_gap_ev": 5.441, "bulk_modulus_gpa": 80.861, "shear_modulus_gpa": 40.347, "electronic_dielectric_constant": 3.271, "hse06_gap_between_levels_at_gamma_ev": 5.472, "failures": [], "structure_from_the_learned_potential": {"cubic_cell_side_angstrom": 11.036, "positions_angstrom": {"Al": [[1.908, 10.321, 4.961], [1.416, 6.064, 8.084], [10.153, 0.467, 9.464], [5.006, 3.127, 1.586], [0.682, 8.59, 2.303], [0.984, 0.126, 7.842], [10.143, 6.346, 9.279], [4.707, 4.583, 4.361], [3.532, 8.365, 7.357]], "Hf": [[5.907, 6.088, 6.756], [7.661, 10.237, 5.462], [4.712, 1.457, 4.553], [4.395, 0.558, 8.291], [7.688, 2.129, 3.591], [8.04, 2.218, 0.257], [3.309, 3.441, 7.081], [10.488, 1.863, 5.951], [5.486, 8.487, 1.122], [2.168, 7.289, 4.915]], "O": [[2.517, 0.401, 8.553], [6.719, 2.755, 1.752], [0.176, 1.949, 1.723], [9.968, 5.582, 2.175], [0.481, 0.648, 10.498], [9.496, 3.513, 0.396], [1.415, 3.17, 6.279], [10.859, 10.346, 1.685], [2.618, 9.05, 6.002], [0.919, 0.14, 6.115], [6.696, 8.468, 10.409], [6.95, 2.963, 9.832], [4.035, 8.426, 10.661], [4.59, 9.567, 7.993], [4.162, 1.326, 6.447], [6.021, 5.895, 4.674], [3.038, 6.232, 0.742], [8.427, 9.459, 8.841], [1.049, 6.451, 6.298], [4.799, 4.441, 6.264], [4.227, 4.393, 2.54], [5.986, 6.384, 0.512], [1.42, 8.567, 0.701], [3.263, 5.76, 4.24], [4.495, 10.09, 1.779], [10.708, 5.194, 8.047], [8.723, 1.254, 5.245], [6.798, 8.391, 5.104], [7.313, 9.326, 1.598], [9.331, 9.652, 6.414], [4.589, 2.681, 8.579], [5.796, 5.116, 8.92], [10.653, 1.353, 7.973], [8.741, 0.648, 10.378], [0.674, 1.839, 4.323], [8.609, 6.206, 10.082], [4.299, 1.642, 2.369], [9.91, 6.562, 4.642], [4.673, 3.57, 10.992], [10.88, 9.964, 8.594], [7.818, 6.91, 3.085], [9.941, 7.518, 7.916], [2.614, 4.807, 8.197], [1.283, 9.101, 3.89], [8.89, 9.965, 3.87], [9.243, 3.26, 3.248], [9.984, 8.137, 2.35], [8.019, 5.742, 6.719], [6.409, 0.461, 4.287], [4.191, 7.08, 6.401], [6.714, 10.67, 7.176], [5.298, 7.698, 2.938], [8.399, 0.891, 2.041], [9.885, 3.827, 5.871], [0.753, 6.535, 9.844], [5.917, 3.081, 4.261], [2.473, 7.599, 8.536], [2.2, 0.292, 1.415], [6.346, 7.542, 8.185], [1.153, 4.251, 3.624], [5.791, 11.021, 9.695], [3.193, 0.082, 3.931], [1.265, 4.405, 1.221], [3.285, 3.07, 4.672], [1.492, 6.93, 2.9]], "Si": [[3.528, 0.192, 2.266], [1.626, 3.092, 4.639], [0.664, 0.594, 1.035], [6.487, 7.296, 3.93], [5.487, 3.597, 9.624], [9.42, 6.766, 3.093], [9.66, 9.1, 7.861]], "Ta": [[6.795, 6.584, 9.953], [10.564, 3.756, 1.929], [8.899, 10.076, 2.108], [6.509, 9.57, 8.756], [9.824, 5.601, 6.328], [2.453, 5.339, 2.333], [2.403, 7.538, 10.595]]}}, "structure_relaxed_by_dft": {"cubic_cell_side_angstrom": 10.883, "positions_angstrom": {"Al": [[1.659, 10.473, 4.915], [1.396, 6.016, 7.942], [9.653, 0.005, 9.401], [4.982, 3.162, 1.567], [0.636, 8.549, 2.267], [0.901, 0.292, 8.217], [10.026, 6.12, 9.224], [4.546, 4.493, 4.35], [3.442, 8.389, 7.195]], "Hf": [[5.771, 6.035, 6.64], [7.673, 10.02, 5.269], [4.66, 1.35, 4.475], [4.328, 0.657, 8.261], [7.619, 2.207, 3.705], [7.902, 2.123, 0.368], [3.177, 3.308, 6.989], [10.315, 1.767, 6.119], [5.451, 8.361, 1.071], [2.105, 7.348, 4.846]], "O": [[2.468, 0.963, 8.565], [6.704, 2.938, 1.777], [0.221, 1.893, 1.534], [9.839, 5.514, 1.999], [0.391, 0.455, 10.131], [9.353, 3.387, 0.314], [1.261, 3.053, 6.145], [10.792, 10.204, 1.586], [2.532, 9.121, 5.884], [0.906, 0.249, 6.423], [6.856, 8.394, 10.268], [6.92, 2.812, 9.681], [4.106, 8.298, 10.36], [4.494, 9.544, 7.92], [4.118, 1.225, 6.367], [5.877, 5.767, 4.579], [3.083, 6.205, 0.78], [8.502, 9.61, 8.717], [0.935, 6.485, 6.207], [4.634, 4.406, 6.218], [4.143, 4.352, 2.536], [5.907, 6.301, 0.476], [1.522, 8.505, 0.711], [3.076, 5.653, 4.241], [4.444, 9.951, 1.664], [10.602, 5.064, 7.93], [8.61, 1.225, 5.273], [6.744, 8.219, 4.952], [7.175, 9.213, 1.705], [9.308, 9.322, 6.231], [4.639, 2.706, 8.38], [5.808, 5.057, 8.754], [10.092, 1.18, 8.051], [8.689, 0.272, 10.825], [0.839, 1.394, 4.309], [8.534, 5.943, 10.064], [4.321, 1.644, 2.275], [9.711, 6.421, 4.489], [4.661, 3.561, 10.808], [0.014, 9.604, 8.48], [7.633, 6.716, 2.902], [9.62, 7.304, 7.919], [2.549, 4.724, 8.072], [1.139, 9.104, 3.88], [8.942, 9.977, 3.722], [9.241, 3.22, 3.241], [9.79, 8.052, 2.215], [7.84, 5.681, 6.603], [6.376, 0.436, 4.241], [4.098, 7.115, 6.216], [6.751, 10.432, 7.034], [5.116, 7.568, 2.867], [8.146, 0.982, 2.187], [9.661, 3.741, 5.843], [0.779, 6.45, 9.731], [5.792, 3.035, 4.276], [2.449, 7.53, 8.365], [2.281, 0.386, 1.113], [6.258, 7.503, 8.068], [1.094, 3.953, 3.471], [5.793, 0.05, 9.603], [3.118, 0.087, 3.769], [1.26, 4.409, 1.111], [3.214, 2.963, 4.652], [1.422, 6.901, 2.867]], "Si": [[3.495, 0.229, 2.133], [1.57, 2.833, 4.528], [0.707, 0.553, 0.832], [6.348, 7.136, 3.8], [5.509, 3.563, 9.459], [9.245, 6.668, 2.934], [9.638, 8.893, 7.713]], "Ta": [[6.791, 6.504, 9.806], [10.452, 3.695, 1.838], [8.779, 10.064, 1.92], [6.432, 9.469, 8.624], [9.657, 5.536, 6.225], [2.394, 5.3, 2.319], [2.43, 7.453, 10.421]]}}, "run_times": ["melt and quench on the learned potential PET-MAD-S 1.6 (with VASP's single points, to correct its pressure), 6 runs (98 to 103 atoms): 5,351 to 8,874 s each on 4 vCPUs (AMD EPYC).", "r²SCAN+rVV10 relaxation in VASP, 6 runs (98 to 103 atoms): 341 to 1,074 s each on 16 vCPUs (AMD EPYC, Intel Xeon).", "r²SCAN response to a field in VASP, 4 runs (98 atoms): 947 to 2,157 s each on 16 vCPUs (AMD EPYC, Intel Xeon).", "r²SCAN+rVV10 force constants in VASP, 4 runs (98 atoms): 377 to 840 s each on 16 vCPUs (AMD EPYC, Intel Xeon).", "r²SCAN+rVV10 elastic constants in VASP, 6 runs (98 to 103 atoms): 811 to 1,548 s each on 16 vCPUs (AMD EPYC, Intel Xeon).", "HSE06 levels in VASP, 4 runs (98 atoms): 159 to 214 s each on 16 vCPUs (AMD EPYC, Intel Xeon).", "r²SCAN optical spectrum in VASP, 4 runs (98 atoms): 332 to 738 s each on 16 vCPUs (AMD EPYC, Intel Xeon).", "r²SCAN response to a field in VASP (again, by damped steps, as the Born charges had missed their sum rule) (98 atoms): 1,974 s on 16 vCPUs (AMD EPYC)."]}